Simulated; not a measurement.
{"formula": "Ra2AmF8", "space_group": "C2/m", "property": "Bader charges", "method": {"name": "r²SCAN, with Bader's analysis of the density", "program": "our DFT code", "known_error": "In our tests on over 100 crystals, our DFT code's and VASP's mean charges of an element differed by 0.01 e in the median, and by about 0.3 e at most, in perchlorates, where our DFT code's match a calculation with all the electrons."}, "notes": ["Sites are numbered by element in the order of the structure's list, and are given only where an element's atoms differ by 0.05 e or more.", "A Bader charge is not an oxidation state: in a salt it's usually smaller, and in an alloy it also counts how the atoms share the space.", "Our own script averages the atoms' charges, and gives any maximum of the density on a bond between two like atoms of a non-metal or metalloid to those atoms.", "The values leave out spin–orbit coupling.", "The remaining notes are on the crystal's structure and ground state.", "Nearly all the compounds of Am and Ra from which the hull is built are copies of like elements' compounds, so a missing competing phase is likelier than usual.", "A partly filled 5f shell has several states in r²SCAN, and a calculation can end in one that is up to 0.1 eV per atom above the lowest, with another gap and another ranking of the magnetic orders. In our tests against measurement, r²SCAN bound trivalent americium too weakly, by about 0.8 eV for each Am atom, and tetravalent by 0.4. So it can make americium divalent where it really isn't.", "r²SCAN puts the filled 5f levels of americium too high and the empty ones too low, so the real gap may be much wider than r²SCAN's, as it was by 1.5 to 2 eV in our tests of three dioxides.", "With spin–orbit coupling a gap in r²SCAN is usually too narrow, so it needn't be nearer the real one than the gap without.", "r²SCAN can choose the wrong magnetic order, or give one to a crystal that really has none."], "caution": "The crystal's structure or ground state is in some doubt; see the notes after the results.", "structure": {"cell": {"a": 15.812, "b": 4.321, "c": 5.686, "beta": 110.17}, "sites": [["Ra", "4i", 0.3293, 0, 0.324], ["Am", "2a", 0, 0, 0], ["F", "4i", 0.0951, 0, 0.3723], ["F", "4i", 0.1208, 0, 0.9114], ["F", "4i", 0.2797, 0, 0.756], ["F", "4i", 0.4928, 0, 0.2068]], "relaxed_in": "r²SCAN", "starting_structure": "a guess, made by putting other elements into another crystal's structure, with its cell estimated from like compounds, by learned potentials and a fit to DFT's volumes"}, "values": {"mean_charges_e": {"Ra": 1.77, "Am": 2.69, "F": -0.78}, "charges_of_unlike_sites_e": {"F1": -0.73, "F2": -0.73, "F3": -0.86, "F4": -0.79}, "mean_basin_volumes_Å3": {"Ra": 26.0, "Am": 15.3, "F": 14.4}}, "ground_state": {"method": "r²SCAN", "program": "our DFT code", "energy_above_hull_meV_per_atom": 0, "magnetic_order": "ferromagnetic", "kind_of_order_is_decided_in_this_method": false}, "notes_on_the_results": {"notes": ["The remaining notes are on the crystal's structure and ground state.", "The ground state's moments on americium are the spins alone, without the orbital moments that spin–orbit coupling brings. The real moments on americium, and their order, may be quite different, or they may vanish.", "The magnetic order is undecided, since the lowest states are too close to rank with confidence."]}, "run_times": {"this_property": ["Our DFT code, r²SCAN single point with Bader charges (11 atoms, 240 k-points, spin-polarised): 62 s on 16 vCPUs (Intel Xeon)."]}}